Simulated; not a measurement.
{"formula": "Cs3MnO4", "space_group": "Imm2", "property": "effective masses", "method": {"name": "r²SCAN+U without spin–orbit coupling or phonons, as the bare bands' conductivity masses, averaged over each edge's carriers at 300 K", "program": "The DFT code and BoltzTraP2 26.3.1"}, "notes": ["A carrier's mass is the harmonic mean over directions.", "The distance to the next band is the least at one k-point, among the states within 0.1 eV of the edge.", "A density-of-states mass is that of one band with both spins which would hold as many carriers.", "The moments are held in their order, which a real crystal may have lost at 300 K. Another order, even of nearly the same energy, can halve or double a heavy mass.", "These masses can depend strongly on the U, and with the same U two codes differed by a quarter in one of our tests. Real carriers in such a crystal may hop as small polarons, which are left out.", "Coordinates of k are in the reciprocal axes of the conventional cell.", "The remaining notes are on the crystal's structure and ground state.", "In our tests on oxides, the gap in r²SCAN with a U missed measured ones by 0.5 eV on average, and was about as often too wide as too narrow.", "r²SCAN+U can choose the wrong magnetic order, or give one to a crystal that really has none."], "caution": "Some of these results are doubtful; see the notes after them.", "values": {"electron_mass_mₑ": 9.2, "electron_masses_by_direction_mₑ": {"along b": 7.1, "along a": 8.4, "along c": 15}, "electron_density_of_states_mass_mₑ": 8.9, "effective_density_of_conduction_states_at_300_K_per_cm3": 6.7e+20, "conduction_bottom_at": "near k = (0, 0.75, 0)", "distance_to_the_next_conduction_band_of_its_spin_eV": 0.02, "distance_to_the_conduction_bottom_of_the_other_spin_eV": 0.58, "hole_mass_mₑ": 10, "hole_masses_by_direction_mₑ": {"along a": 7.2, "along b": 12, "along c": 15}, "hole_density_of_states_mass_mₑ": 10, "effective_density_of_valence_states_at_300_K_per_cm3": 8.1e+20, "valence_top_at": "zone-boundary point k = (0.5, 0.5, 0)", "distance_to_the_next_valence_band_of_its_spin_eV": 0.0, "distance_to_the_valence_top_of_the_other_spin_eV": 1.19}, "structure": {"cell": {"a": 6.317, "b": 8.826, "c": 6.728}, "sites": [["Cs", "2a", 0, 0, 0], ["Cs", "4d", 0, 0.2401, 0.5094], ["Mn", "2b", 0, 0.5, 0.9607], ["O", "4c", 0.2829, 0, 0.3119], ["O", "4d", 0, 0.3404, 0.1009]], "relaxed_in": "r²SCAN+U (U = 1.7 eV on Mn)", "starting_structure": "a calculated one, made by putting other elements into a structure from the Materials Project or the Crystallography Open Database and relaxing it with the learned potential PET-OMat"}, "ground_state": {"method": "r²SCAN+U", "program": "dft", "energy_above_hull_meV_per_atom": 32, "magnetic_order": "ferromagnetic", "kind_of_order_is_decided_in_this_method": false}, "notes_on_the_results": {"notes": ["The remaining notes are on the crystal's structure and ground state.", "The crystal lies 32 meV per atom above another structure of this formula, one built by analogy with a form of Cs₃NbO₄, in space group Pnma.", "The magnetic order is undecided, since the lowest states are too close to rank with confidence.", "The gap depends on the order: in r²SCAN+U and on the same k-points, another state, with opposed spins and no net moment, has a gap that is 0.09 eV wider."], "on_the_method": {"known_error": "We have no test on magnets or on bands as narrow as its electrons' and holes', whose masses depend strongly on the functional and the U, and whose real carriers often hop as small polarons."}}, "run_times": {"this_property": ["r²SCAN+U single point with band energies, 4 runs (8 atoms, 192 k-points, spin-polarised): from 13 s (bands at 54 k-points) to 34 s (bands at 283 k-points) on 16 vCPUs (AMD EPYC), summing to 1.7 min.", "r²SCAN+U single point with band energies (8 atoms, 192 k-points, bands at 1 k-point, spin-polarised): 19 s on 4 vCPUs (AMD EPYC).", "BoltzTraP2, band interpolation and Boltzmann transport (8 atoms, 5 bands, 305 irreducible k-points): 5 s on 4 vCPUs (Intel Xeon).", "Together these used 29 vCPU-minutes."]}}